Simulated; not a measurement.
{"film": "amorphous In–Ga–Zn oxide (In:Ga:Zn = 2:1:1)", "defect": "one added H", "method": "Plane-wave PAW DFT in VASP 6.6.1, with the potentials In_d, Ga_d_GW, Zn, O and H, at 450 eV, in a periodic amorphous cell of about 72 metal atoms, made self-consistent at the one k-point (¼, ¼, ¼). Each run begins with a rough one in PBEsol, which in a charged cell gives a BRMIX warning, as it starts from neutral atoms. Every run is a single point at a structure that r²SCAN relaxed in our DFT code, in a cell that a learned potential had quenched. A defect's structure is a minimum from a search about one site. It needn't be the lowest there, nor its charge the stable one. The cell has one defect for about 100 O, and a uniform background cancels any charge. Its O are matched to the perfect film's by the least movement, which also names any vacant site, and a distance from the defect is from the nearest of that site and its H. r²SCAN and LAK are meta-GGAs, and HSE06 is a screened hybrid. A quadrupole coupling, as NMR sees it, is C_Q = eQV_zz/h, where V_zz is the largest principal value in size of the electric field gradient at the nucleus, with the atoms at rest and no spin. η is that tensor's asymmetry, from 0 to 1, and near 1 the sign of C_Q means little. Q is 2.85783 for ²H, −25.58 for ¹⁷O, 772 for ¹¹⁵In, 107 for ⁷¹Ga and 122 for ⁶⁷Zn, in mb (Pyykkö, Mol. Phys. 116, 1328, 2018), the last good to 8%. The cores are frozen, so their polarisation is left out. The atoms described are any H, any hydroxyl's O, the nearest metal to any H on metal and, where electrons are trapped, the nearby metal or pair of metals whose spheres gain most s electrons in r²SCAN. Beside an H, those must also match the metals that hold the electrons in our DFT code. If that leaves no O or no metal, the most changed one is added, which is that within 4 Å whose 1s level the defect moves most, up or down. In, Ga and Zn count as bonded to O within 2.65, 2.35 and 2.5 Å, and to H within 2.45, 2.2 and 2.25, and H to O within 1.3.", "film's_making": "The film is modelled by 8 cubic, periodic and stoichiometric cells of 171 atoms, with no surface and no hydrogen of their own. A learned potential cooled each from a melt, at 10 K/ps from 1,900 to 700 K, at no pressure. r²SCAN relaxed the cells to zero pressure, though a cube keeps a shear stress of about 1 GPa, and aged them: it put a vacancy (neutral, and +2) or a proton at each O, or a hydride beside each metal atom, relaxed, undid that and relaxed again, and kept any form that was over 0.04 eV lower with no O–O or metal–metal bond. A wider search can still find lower ones. A sputtered or ALD film isn't made so, and its structure may differ.", "known_errors": "Against PySCF's r²SCAN with all electrons in 11 small molecules, the gradients at In, Ga and Zn were on average 10 to 12% too small with the usual potentials, and 2 to 4% with semicore ones, which free the next s and p shells. With either they were about 4% too small at O, and 3% too large at H. In four cells of amorphous InGaZnO₄, semicore potentials raised In's by 10%, Ga's by 9% and Zn's by 4%. No value here is corrected for that. In five defects' cells with the usual potentials, a cutoff of 600 eV or four k-points moved an element's in r²SCAN by under 1% on average. No larger cell was tried, and no second code has repeated a film.", "lab_check": "Against seven measured couplings of Zn, Ga and O in crystalline oxides and hydroxides, r²SCAN's median miss was 20%, which misses our bar of 15%, LAK's 20% and HSE06's 18%. r²SCAN's were 20 to 26% too small at three Ga, 43% at the one Zn, and up to 17% too large at three O. With semicore potentials, which we tried afterwards, its median miss was 18%. We found none at In or H, or in a film.", "series": "Quadrupole couplings: added H atoms in amorphous In–Ga–Zn oxide (In:Ga:Zn = 2:1:1)", "cell": {"name": "cell 4, site 79", "atoms_with_no_defect": "In36 Ga18 Zn18 O99", "side_Å": 13.0, "film's_density_g/cm³": 6.1}, "charge": "−1", "hydrogen_is": "H on metal", "atoms_within_4_Å_of_the_defect_or_described_below,_by_their_numbers_in_this_cell,_xyz_in_Å": "H 171: 0.00 0.00 0.00; Ga 49: -0.70 -1.37 -0.30; Zn 54: 0.48 1.78 -1.54; O 152: 0.55 -0.66 2.45; In 31: 2.30 -0.16 1.41; O 101: -0.21 -1.79 -2.04; O 96: 0.52 2.88 0.00; O 142: -2.64 -1.24 -0.41; O 168: 1.87 0.71 -2.32; O 106: -2.75 1.37 -0.31; O 77: -0.85 1.00 -2.82; O 83: -0.90 -2.95 0.60; O 111: 2.20 -2.23 0.85; In 1: -1.58 2.79 0.55; In 7: -2.60 0.14 -2.10; In 14: 0.05 1.22 3.39; O 165: 1.94 1.84 2.44; In 16: 0.81 -0.64 -3.49; In 34: 0.57 -3.00 2.05; O 81: 3.77 0.63 0.19; Zn 55: -3.77 0.19 0.81; O 75: -1.31 2.57 2.59", "about_this_form": ["This form came from a search for H on metal, which usually isn't the lowest at this charge: in r²SCAN a hydroxyl beside a metal–metal bond is often lower."], "nuclei": [{"nucleus": "²H of atom 171", "is": "an H on metal", "neighbours_(and_how_many_O_each_metal_has)": "Ga at 1.57 Å (3 O); nearest O at 2.59 and 2.72 Å", "C_Q_MHz": {"r²SCAN": 0.074, "LAK": 0.077, "HSE06": 0.075}, "η": {"r²SCAN": 0.07, "LAK": 0.08, "HSE06": 0.07}}, {"nucleus": "¹⁷O of atom 152", "is": "the most changed O within 4 Å", "neighbours_(and_how_many_O_each_metal_has)": "In at 2.09 Å (5 O), In at 2.16 Å (6 O), Zn at 2.33 Å (5 O), In at 2.38 Å (6 O)", "from_the_defect_Å": 2.59, "in_the_perfect_film": "Ga at 1.86 Å (4 O), In at 2.15 Å (5 O), In at 2.40 Å (6 O)", "moved_from_there_Å": 1.25, "in_the_perfect_film_in_r²SCAN": {"C_Q_MHz": 5.41, "η": 0.75}, "C_Q_MHz": {"r²SCAN": 3.62, "LAK": 3.39, "HSE06": 3.79}, "η": {"r²SCAN": 0.56, "LAK": 0.58, "HSE06": 0.56}}, {"nucleus": "⁷¹Ga of atom 49", "is": "the nearest metal to an H on metal", "neighbours": "O at 1.83, 1.86 and 1.95 Å; H at 1.57 Å; nearest metal In at 3.02 Å", "from_the_defect_Å": 1.57, "in_the_perfect_film": "O at 1.85, 1.86, 1.89 and 1.93 Å; nearest metal In at 3.06 Å", "moved_from_there_Å": 0.43, "in_the_perfect_film_in_r²SCAN": {"C_Q_MHz": 14.4, "η": 0.65}, "C_Q_MHz": {"r²SCAN": -27.6, "LAK": -27.6, "HSE06": -28.5}, "η": {"r²SCAN": 0.75, "LAK": 0.75, "HSE06": 0.74}}], "other_atoms_within_4_Å": {"columns": "the atom (and its neighbours), its distance from the defect in Å, C_Q in MHz in the perfect film in r²SCAN, the same here in r²SCAN, LAK and HSE06, and η here in r²SCAN", "rows": ["Zn 54 (4 O) 2.40 -24.2 -24.7 -24.9 -26.0 0.70", "In 31 (5 O) 2.70 -128 -242 -240 -258 0.81", "O 101 (In2Ga) 2.72 4.97 4.78 4.41 4.99 0.49", "O 96 (In2Zn2, was In2Zn) 2.93 4.82 3.67 3.52 3.79 0.73", "O 142 (In2GaZn) 2.95 2.55 -2.99 -2.84 -3.16 0.90", "O 168 (In2Zn2) 3.06 1.67 2.46 2.28 2.64 0.30", "O 106 (In2Zn) 3.09 5.32 5.38 4.99 5.56 0.43", "O 77 (In2Zn2) 3.11 -1.33 -1.83 1.67 -2.02 0.97", "O 83 (In2Ga) 3.15 5.28 5.24 4.86 5.50 0.26", "O 111 (In2Ga) 3.24 5.54 4.89 4.43 5.18 0.34", "In 1 (5 O) 3.26 200 204 204 216 0.80", "In 7 (5 O) 3.34 209 165 164 173 0.28", "In 14 (6 O) 3.60 304 -170 -167 -179 0.71", "O 165 (In3Zn) 3.62 -2.65 -3.01 -2.77 -3.22 0.47", "In 16 (6 O, was 5 O) 3.64 -235 204 202 214 0.91", "In 34 (6 O, was 5 O) 3.68 -297 -252 -251 -263 0.55", "O 81 (In3) 3.82 4.04 4.57 4.09 4.93 0.11", "Zn 55 (4 O) 3.86 -24.1 27.9 28.5 28.6 0.78", "O 75 (In3) 3.87 5.51 5.70 5.19 6.05 0.10"]}, "run_times": ["r²SCAN ground state, with core levels and field gradients, in VASP, 2 runs (171 to 172 atoms): 579 to 772 s each on 16 vCPUs (AMD EPYC).", "LAK ground state, with core levels and field gradients, in VASP (172 atoms): 747 s on 16 vCPUs (Intel Xeon).", "HSE06 ground state, with core levels and field gradients, in VASP (172 atoms): 2,839 s on 16 vCPUs (Intel Xeon)."]}